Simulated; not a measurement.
{"formula": "K5Y2Si4O13F", "space_group": "P2_1/m", "property": "point defect", "of": {"defect": "P on Si's site", "site": ["Si", "2e", 0.2129, 0.25, 0.0766]}, "method": {"name": "DD-RSH-CAM supercell at one k-point, with the atoms held where r²SCAN left them after a search in PBEsol, and corrected for its size", "program": "VASP 6.6.1, with our DFT code for the band gap and the permittivities, and pydefect 0.10.1 for the correction", "known_error": "Seventeen donors' levels were 0.19 eV from measured ones on average, but the six deeper than 0.1 eV were 0.4 off and the worst 1.7."}, "notes": ["VASP then ran DD-RSH-CAM on four of the defect's structures and on the perfect cell, with the atoms held. Those are the states that were stable in r²SCAN or might become so, and the hybrid hasn't tested any other charge. The valence-band top is the perfect cell's highest level, moved by r²SCAN's step from its k-point to the true top, and the gap of 8.6 eV is DD-RSH-CAM's by our DFT code. DD-RSH-CAM's share of exact exchange falls from 100% at short range to 38% at long range, which is the inverse of the crystal's electronic permittivity, and is half way between at 0.3 Å.", "Only the nearest neighbours are listed, so longer bonds may be left out.", "In our tests on nine oxides of Zn, Cd or main-group metals, DD-RSH-CAM's gap was always wider than the measured one, by 0.7 eV on average. So this gap may be too wide, and levels may lie nearer one edge or both than is given.", "The remaining notes are on the crystal's structure and ground state.", "The gap in r²SCAN is typically 20 to 30% too narrow, by our tests."], "caution": "Some of these results are doubtful; see the notes after them.", "values": {"host_band_gap_eV": 8.64, "stable_charges": [1, -1], "transition_levels": [{"charges": "+1/-1", "above_valence_band_eV": 6.76, "below_conduction_band_eV": 1.88}]}, "structure": {"cell": {"a": 7.145, "b": 5.779, "c": 17.972, "beta": 92.45}, "sites": [["K", "2e", 0.0246, 0.25, 0.2502], ["K", "2e", 0.2932, 0.25, 0.6838], ["K", "2e", 0.2984, 0.25, 0.4949], ["K", "2e", 0.6284, 0.25, 0.8049], ["K", "2e", 0.7687, 0.25, 0.0107], ["Y", "2e", 0.0944, 0.25, 0.8691], ["Y", "2e", 0.8303, 0.25, 0.6099], ["Si", "2e", 0.2129, 0.25, 0.0766], ["Si", "2e", 0.4615, 0.25, 0.3261], ["Si", "2e", 0.5836, 0.25, 0.168], ["Si", "2e", 0.8362, 0.25, 0.4166], ["O", "2e", 0.1806, 0.25, 0.9865], ["O", "2e", 0.431, 0.25, 0.2343], ["O", "2e", 0.446, 0.25, 0.0917], ["O", "2e", 0.6891, 0.25, 0.3413], ["O", "2e", 0.7195, 0.25, 0.4921], ["O", "4f", 0.0441, 0.5161, 0.5929], ["O", "4f", 0.1268, 0.0179, 0.1126], ["O", "4f", 0.2931, 0.5173, 0.8283], ["O", "4f", 0.3739, 0.0146, 0.3558], ["F", "2e", 0.9592, 0.25, 0.742]], "relaxed_in": "r²SCAN", "starting_structure": "a calculated one from the Materials Project"}, "ground_state": {"method": "r²SCAN", "program": "our DFT code", "energy_above_hull_meV_per_atom": 0, "magnetic_order": "none"}, "notes_on_the_results": {"notes": ["Charges from +1 to −1 were calculated, in a supercell of 100 atoms whose images lie 9.2 Å apart. There, at one mean-value k-point, away from Γ, VASP relaxed 14 defect structures with PBEsol, and then, with r²SCAN, the best at each charge that the defect held. A relaxation stops, often at its first step in the second functional, once it is predicted to gain under 4 meV more in the first or 8 meV in the second, and that gain is counted. One that runs out of steps may have up to 50 meV left. The size correction (after Kumagai and Oba) uses a static permittivity of 8.1 to 11.4 by axis. Of three sites it is on the one that is lowest at a charge of +1, by 0.32 and 0.44 eV in PBEsol. Its other charges were started only there, and on another site its levels may differ. Of the four sites that Si has, only three were calculated.", "As the Fermi level rises through the gap, the defect's charge goes from +1 to −1. (+1/−1) lies 6.76 eV above the valence-band top and 1.88 eV below the conduction-band bottom. It takes more than one electron at once (negative U), and there the charge 0 lies 1.15 eV higher.", "Counting from the valence-band top, the study from r²SCAN's energies, in HSE06's gap of 6.2 eV, has (+1/−1) at 4.69 eV. That puts (+1/−1) 1.49 eV below HSE06's conduction-band bottom.", "At a charge of +1, it has 4 O at 1.52 to 1.60 Å, where Si had 4 O at 1.62 to 1.68 Å. At a charge of −1, it has 3 O at 1.61 Å, where Si had 4 O at 1.62 to 1.68 Å (of which 1 O is now 3.43 Å away), and lies 1.3 Å off the site, and 3 K atoms have moved 1.2 to 1.3 Å off their sites.", "At a charge of −1, DD-RSH-CAM leaves a force of 0.9 eV/Å, net of any in the perfect cell, on an atom, so that state might gain up to some tenths of an eV by relaxing."]}, "run_times": {"this_property": ["Our DFT code, r²SCAN DFPT permittivity and Born charges with their ground state (50 atoms, 12 k-points, further k-points of its own for the field's response): 31 s on 16 vCPUs (AMD EPYC).", "Our DFT code, RPA@r²SCAN dielectric matrix at one q-point with its ground state (50 atoms, 2 k-points, 3,093 empty bands, 100 eV screening cutoff): 8.0 min on 16 vCPUs (Intel Xeon).", "Our DFT code, DD-RSH-CAM single point (50 atoms, 8 k-points): 3.9 min on 32 vCPUs (Intel Xeon).", "Our DFT code, r²SCAN single point (50 atoms, 12 k-points): 25 s on 4 vCPUs (AMD EPYC).", "Our DFT code, HSE06 single point (50 atoms, 8 k-points): 61 s on 32 vCPUs (AMD EPYC).", "Our DFT code, r²SCAN single point with band energies (50 atoms, 24 k-points, bands at 4 k-points): 12 s on 16 vCPUs (AMD EPYC).", "Our DFT code, r²SCAN DFPT Γ-point phonons, permittivity and Born charges with their ground state (50 atoms, 12 k-points, further k-points of its own for the field's response): 2.6 min on 16 vCPUs (AMD EPYC).", "pydefect, finite-size charge corrections, 21 runs: 2 to 4 s each on 4 vCPUs, summing to 47 s.", "Its runs, timed or not, include those on the perfect crystal, and the semilocal search for the defect's structures."]}}